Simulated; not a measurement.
{"formula": "ZrPd5Pt6", "space_group": "Immm", "property": "plasma frequency and Fermi velocity", "method": {"name": "r²SCAN", "program": "The DFT code and BoltzTraP2 26.3.1", "known_error": "In our tests on 28 metals, its plasma frequencies missed the measured ones by 13% in the median and were mostly too high, most of all in the magnets Fe and FeSn, at 1.7 and 2.6 times the measured."}, "notes": ["The sums over the Fermi surface are at 300 K, without spin–orbit coupling. The plasma frequency is Drude's, unscreened. All electrons are taken to have one mean free path λ, which isn't calculated. Correlations that make electrons heavier are left out."], "caution": "Some of these results are doubtful; see the notes after them.", "values": {"plasma_frequency_eV": 3.95, "rms_fermi_velocity_1e5_m_per_s": 2.81, "resistivity_times_mean_free_path_1e-16_ohm_m2": 10.5, "lowest_plasma_frequency_eV": 3.73, "highest_plasma_frequency_eV": 4.25, "resistivity_times_mean_free_path_along_best_axis_1e-16_ohm_m2": 9.22, "resistivity_times_mean_free_path_along_worst_axis_1e-16_ohm_m2": 12.4}, "structure": {"cell": {"a": 3.932, "b": 8.005, "c": 11.801}, "sites": [["Zr", "2a", 0, 0, 0], ["Pd", "2d", 0.5, 0, 0.5], ["Pd", "4i", 0, 0, 0.335], ["Pd", "4j", 0.5, 0, 0.1665], ["Pt", "4h", 0, 0.251, 0.5], ["Pt", "8l", 0, 0.2495, 0.1669]], "relaxed_in": "r²SCAN", "starting_structure": "a calculated one from the Alexandria database"}, "ground_state": {"method": "r²SCAN", "program": "dft", "energy_above_hull_meV_per_atom": 11, "magnetic_order": "none"}, "notes_on_the_results": {"notes": ["The plasma frequency is 4.25 eV along a, 3.85 along b and 3.73 along c, with a root mean square of 3.95. On their own k-mesh, these sums have 1.17 states per eV and atom at the Fermi level.", "The resistivity times λ is 9.22 × 10⁻¹⁶ Ω m² along a, 10.5 along b and 12.4 along c, with a harmonic mean of 10.5.", "A check of the slopes at some points suggests that the interpolation makes the plasma frequency about 5% too low."]}, "run_times": {"this_property": ["r²SCAN single point with band energies, 27 runs (12 atoms, 288 k-points): from 12 s (bands at 76 k-points) to 70 s (bands at 820 k-points) on 16 vCPUs, summing to 20 min.", "BoltzTraP2, band interpolation and Boltzmann transport, 4 runs (12 atoms, 10 bands): from 4 s (76 irreducible k-points) to 13 s (1,258 irreducible k-points) on 4 vCPUs (AMD EPYC), summing to 29 s.", "BoltzTraP2, band interpolation and Boltzmann transport, 2 runs (12 atoms, 10 bands): 62 s (3,449 irreducible k-points) and 6.9 min (9,837 irreducible k-points) on 32 vCPUs (AMD EPYC).", "Together these used 9.6 vCPU-hours."]}}